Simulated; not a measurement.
{"formula": "Y6RuI10", "space_group": "P-1", "property": "effective masses", "method": {"name": "r²SCAN+rVV10 without spin–orbit coupling or phonons, as the bare bands' conductivity masses, averaged over each edge's carriers at 300 K", "program": "The DFT code and BoltzTraP2 26.3.1", "known_error": "We have no test on bands as narrow as its electrons', whose masses depend strongly on the functional, and whose real carriers often hop as small polarons."}, "notes": ["A carrier's mass is the harmonic mean over directions.", "The distance to the next band is the least at one k-point, among the states within 0.1 eV of the edge.", "Coordinates of k are in the reciprocal axes of the conventional cell."], "caution": "Some of these results are doubtful; see the notes after them.", "values": {"electron_mass_mₑ": 7.3, "electron_masses_by_direction_mₑ": {"at 9° from [10−1]": 4.9, "at 22° from [101]": 6.6, "at 4° from the normal to the ac plane": 18}, "electron_density_of_states_mass_mₑ": 6.7, "effective_density_of_conduction_states_at_300_K_per_cm3": 4.3e+20, "conduction_bottom_at": "near k = (0.11, 0.28, 0.02)", "distance_to_the_next_conduction_band_eV": 0.5, "hole_mass_mₑ": 2.0, "hole_masses_by_direction_mₑ": {"along c": 0.77, "at 24° from [110]": 7.2, "at 9° from [1−10]": 15}, "hole_density_of_states_mass_mₑ": 3.6, "effective_density_of_valence_states_at_300_K_per_cm3": 1.7e+20, "valence_top_at": "zone-boundary point k = (0.5, −0.5, 0)", "distance_to_the_next_valence_band_eV": 0.06}, "structure": {"cell": {"a": 7.628, "b": 9.461, "c": 9.669, "alpha": 107.82, "beta": 97.28, "gamma": 104.98}, "sites": [["Y", "2i", 0.0284, 0.7283, 0.9204], ["Y", "2i", 0.1155, 0.0411, 0.7505], ["Y", "2i", 0.3635, 0.1328, 0.1723], ["Ru", "1a", 0, 0, 0], ["I", "2i", 0.0882, 0.3725, 0.8186], ["I", "2i", 0.2043, 0.7303, 0.6443], ["I", "2i", 0.2721, 0.0919, 0.4682], ["I", "2i", 0.3585, 0.4624, 0.2774], ["I", "2i", 0.4475, 0.8102, 0.0917]], "relaxed_in": "r²SCAN+rVV10", "starting_structure": "a calculated one from the Materials Project"}, "ground_state": {"method": "r²SCAN+rVV10", "program": "dft", "energy_above_hull_meV_per_atom": 0, "magnetic_order": "none"}, "notes_on_the_results": {"notes": ["HSE06 puts the conduction bottom at zone-boundary point k = (0, 0.5, 0), so the electrons' masses may differ from these.", "The gap of these bands, 0.29 eV, is well under HSE06's with spin–orbit coupling, 0.68, but HSE06 can overstate the gaps of such compounds, so either may be the nearer.", "The remaining notes are on the crystal's structure and ground state.", "In r²SCAN+rVV10, a gap as narrow as this crystal's is often half the real one, or less."]}, "run_times": {"this_property": ["r²SCAN+rVV10 single point with band energies, 7 runs (17 atoms, 36 k-points): from 15 s (bands at 1 k-point) to 91 s (bands at 320 k-points) on 16 vCPUs (AMD EPYC), summing to 5.3 min.", "BoltzTraP2, band interpolation and Boltzmann transport (17 atoms, 3 bands, 607 irreducible k-points): 20 s on 4 vCPUs (Intel Xeon).", "Together these used 87 vCPU-minutes."]}}